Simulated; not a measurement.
{"formula": "SrLaAuTe3", "space_group": "Pnma", "property": "Bader charges", "method": {"name": "r²SCAN+rVV10, with Bader's analysis of the density", "program": "our DFT code", "known_error": "In our tests on over 100 crystals, our DFT code's and VASP's mean charges of an element differed by 0.01 e in the median, and by about 0.3 e at most, in perchlorates, where our DFT code's match a calculation with all the electrons."}, "notes": ["Sites are numbered by element in the order of the structure's list, and are given only where an element's atoms differ by 0.05 e or more.", "A Bader charge is not an oxidation state: in a salt it's usually smaller, and in an alloy it also counts how the atoms share the space.", "Our own script averages the atoms' charges, and gives any maximum of the density on a bond between two like atoms of a non-metal or metalloid to those atoms.", "The values leave out spin–orbit coupling.", "The remaining notes are on the crystal's structure and ground state.", "Without spin–orbit coupling, a narrow gap in r²SCAN+rVV10 of a compound of Sb, Te, Hg or Tl can be too wide as well as too narrow.", "With spin–orbit coupling a gap in r²SCAN+rVV10 is usually too narrow, so it needn't be nearer the real one than the gap without."], "caution": "The crystal's structure or ground state is in some doubt; see the notes after the results.", "structure": {"cell": {"a": 13.075, "b": 4.572, "c": 12.569}, "sites": [["Sr", "4c", 0.2022, 0.25, 0.024], ["La", "4c", 0.0229, 0.25, 0.3198], ["Au", "4c", 0.2928, 0.25, 0.7604], ["Te", "4c", 0.1122, 0.25, 0.5623], ["Te", "4c", 0.3001, 0.25, 0.3194], ["Te", "4c", 0.4604, 0.25, 0.6327]], "relaxed_in": "r²SCAN+rVV10", "starting_structure": "a calculated one from the Open Quantum Materials Database"}, "values": {"mean_charges_e": {"Sr": 1.49, "La": 1.73, "Au": -0.55, "Te": -0.89}, "charges_of_unlike_sites_e": {"Te1": -1.19, "Te2": -0.57, "Te3": -0.91}, "mean_basin_volumes_Å3": {"Sr": 20.2, "La": 22.9, "Au": 27.3, "Te": 39.2}}, "ground_state": {"method": "r²SCAN+rVV10", "program": "our DFT code", "energy_above_hull_meV_per_atom": 45, "magnetic_order": "none"}, "notes_on_the_results": {"notes": ["The remaining notes are on the crystal's structure and ground state.", "The ground state's band edges weren't searched for again with spin–orbit coupling, so its gap with that may be too wide."]}, "run_times": {"this_property": ["Our DFT code, r²SCAN+rVV10 single point with Bader charges (24 atoms, 48 k-points): 54 s on 16 vCPUs (Intel Xeon)."]}}